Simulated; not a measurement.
{"formula": "Sc3In2", "space_group": "R-3m", "property": "Bader charges", "method": {"name": "r²SCAN, with Bader's analysis of the density", "program": "our DFT code", "known_error": "In our tests on over 100 crystals, our DFT code's and VASP's mean charges of an element differed by 0.01 e in the median, and by about 0.3 e at most, in perchlorates, where our DFT code's match a calculation with all the electrons."}, "notes": ["Sites are numbered by element in the order of the structure's list, and are given only where an element's atoms differ by 0.05 e or more.", "A Bader charge is not an oxidation state: in a salt it's usually smaller, and in an alloy it also counts how the atoms share the space.", "Our own script averages the atoms' charges, and gives any maximum of the density on a bond between two like atoms of a non-metal or metalloid to those atoms.", "Electrons between the atoms, as in an electride, count as an atom's unless the density has a maximum there."], "values": {"mean_charges_e": {"Sc": 1.26, "In": -1.89}, "charges_of_unlike_sites_e": {"Sc1": 1.35, "Sc2": 1.22}, "mean_basin_volumes_Å3": {"Sc": 14.4, "In": 35.7}}, "structure": {"cell": {"a": 4.935, "c": 16.292}, "sites": [["Sc", "3a", 0, 0, 0], ["Sc", "6c", 0, 0, 0.2075], ["In", "6c", 0, 0, 0.4087]], "relaxed_in": "r²SCAN", "starting_structure": "a calculated one from the Alexandria database"}, "ground_state": {"method": "r²SCAN", "program": "our DFT code", "energy_above_hull_meV_per_atom": 48, "magnetic_order": "none"}, "notes_on_the_results": {"notes": ["The remaining notes are on the crystal's structure and ground state.", "Another structure of this formula, one built by analogy with a form of Sc₃Ga₂, in space group I4/mcm, lies 19 meV per atom below the crystal."]}, "run_times": {"this_property": ["Our DFT code, r²SCAN single point with Bader charges (5 atoms, 800 k-points): 15 s on 4 vCPUs (Intel Xeon)."]}}